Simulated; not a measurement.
{"formula": "VWO4", "space_group": "I4_1md", "property": "surface energy and band edges", "of": {"face": "(1 0 1)", "terminations": ["V, with O at 0.91 Å and VO2 at 1.12 Å beneath it as cut", "O, with WO2 at 0.23 Å, O at 0.46 Å and W at 1.39 Å beneath it as cut"]}, "method": {"name": "r²SCAN+U (U = 1 eV on V and 3 eV on W) on a slab", "program": "dft"}, "notes": ["Those differ slightly, which adds to the error of any difference between the runs, and can by itself fail a check.", "The cut breaks 13.7 V–O (1.98 to 2.06 Å) and 3.4 W–O (2.11 Å) bonds per nm², for the two new faces together.", "The slab's two sides differ, so its energy and stress are their means, and any pair of numbers is in the order of the terminations.", "The slab is bare and stoichiometric. A learned potential (PET-OMat) chose its cut and starting positions, from which r²SCAN+U relaxed it, with its middle held.", "The values leave out spin–orbit coupling.", "The remaining notes are on the crystal's structure and ground state.", "The gap in r²SCAN+U may be too narrow, but a U on Mo or W can also open a gap in a crystal that is really a metal.", "The magnetic orders were compared without spin–orbit coupling, which is strong on W, and can change which is lowest.", "r²SCAN+U can choose the wrong magnetic order, or give one to a crystal that really has none."], "caution": "Some of these results are doubtful; see the notes after them.", "structure": {"cell": {"a": 6.457, "c": 6.288}, "sites": [["V", "4a", 0, 0, 0], ["W", "4a", 0, 0, 0.4857], ["O", "8b", 0, 0.2037, 0.7487], ["O", "8b", 0, 0.194, 0.2487]], "relaxed_in": "r²SCAN+U (U = 1 eV on V and 3 eV on W)", "starting_structure": "a calculated one from the Alexandria database", "slab": {"atoms": 60, "thickness_A": 22.5, "surface_cell": {"a": 5.54, "b": 5.54, "gamma": 108.8}}}, "values": {"mean_surface_energy_J_per_m2": null, "ionisation_energy_eV": null, "electron_affinity_eV": null}, "ground_state": {"method": "r²SCAN+U", "program": "dft", "energy_above_hull_meV_per_atom": 22, "magnetic_order": "ferromagnetic"}, "notes_on_the_results": {"notes": ["The slab, or the cell that it's set against, may not have kept the crystal's state of spins and orbitals, since the slab has under a quarter of that cell's gap. So its figures are unreliable, and none is given as a value.", "In the slab's middle, the orbitals that have a U started from the crystal's own filling. Near its faces they went on from a thinner slab's, which had started from that too. The free atoms were slightly shaken. Some or all of the outer V and W ions ended in another filling than the crystal's. The outer ions' other fillings weren't searched, and one may lie lower.", "The remaining notes are on the crystal's structure and ground state.", "The crystal lies 22 meV per atom above another structure of this formula, one built by analogy with a form of CrWO₄, in space group Cmmm.", "The gap depends on the magnetic order: on the k-points of the final runs in r²SCAN+U, an order with opposed spins at +3.9 meV per V or W atom has a gap about 0.5 eV wider than the given order's."], "on_the_method": {"known_error": "None applies, since it gives no value."}}, "run_times": {"this_property": ["The learned potential PET-OMat, first guess at the structure, which DFT may not use (12 atoms): 9 s on 4 vCPUs (Intel Xeon).", "The learned potential PET-OMat, screening and relaxations of candidate slabs, 3 runs (at most 96 atoms): from 63 s (1 face) to 6.6 min (13 faces) on 16 vCPUs, summing to 10 min.", "r²SCAN+U relaxation in a fixed cell, 15 runs (spin-polarised): from 28 s (12 atoms, 275 k-points, 5 steps) to 22 min (24 atoms, 810 k-points, 17 steps) on 16 vCPUs (AMD EPYC), summing to 83 min.", "r²SCAN+U relaxation in a fixed cell (120 atoms, 24 k-points, spin-polarised, cell with vacuum, 8 steps): 15 min on 32 vCPUs (Intel Xeon).", "r²SCAN+U single point, 3 runs (12 atoms, spin-polarised): from 36 s (288 k-points) to 64 s (275 k-points) on 4 vCPUs (AMD EPYC), summing to 2.4 min.", "r²SCAN+U single point, 15 runs (spin-polarised): from 19 s (24 atoms, 160 k-points) to 22 min (120 atoms, 20 k-points, cell with vacuum) on 16 vCPUs, summing to 53 min.", "r²SCAN+U single point (120 atoms, 54 k-points, spin-polarised, cell with vacuum): 8.8 min on 32 vCPUs (AMD EPYC).", "r²SCAN+U single point with band energies, 2 runs (spin-polarised, cell with vacuum): 3.3 min (72 atoms, 25 k-points, bands at 20 k-points) and 3.5 min (60 atoms, 36 k-points, bands at 38 k-points) on 16 vCPUs (AMD EPYC).", "r²SCAN+U single point with band energies, 2 runs (12 atoms, bands at 1 k-point, spin-polarised): 10 s (4×4×4 k-mesh) and 18 s (192 k-points) on 4 vCPUs (AMD EPYC).", "HSE06 single point with band energies (12 atoms, 4×4×4 k-mesh, bands at 1 k-point, spin-polarised): 33 s on 16 vCPUs (AMD EPYC).", "PBEsol+U single point, 2 runs (12 atoms, 3×3×3 k-mesh, spin-polarised): 6 s each on 4 vCPUs (AMD EPYC).", "PBEsol+U search for the lowest filling of the orbitals (12 atoms, 3×3×3 k-mesh, spin-polarised, light settings): 42 s on 4 vCPUs (AMD EPYC).", "HSE06 single point with band energies (12 atoms, 4×4×4 k-mesh, bands at 1 k-point, spin-polarised): 59 s on 16 vCPUs (AMD EPYC).", "HSE06 single point, 3 runs (spin-polarised, cell with vacuum): from 45 min (36 atoms, 9 k-points) to 1.9 h (36 atoms, 16 k-points) on 16 vCPUs (AMD EPYC), summing to 4.1 h.", "r²SCAN+U single point (60 atoms, 36 k-points, spin-polarised, cell with vacuum): 37 min on 16 vCPUs (AMD EPYC).", "r²SCAN+U single point, 2 runs (spin-polarised, cell with vacuum): 72 min (60 atoms, 100 k-points) and 2.9 h (120 atoms, 54 k-points) on 32 vCPUs.", "HSE06 single point, with its SCF unconverged (36 atoms, 16 k-points, spin-polarised, cell with vacuum): 4.8 min on 16 vCPUs (AMD EPYC).", "HSE06 single point, unfinished (72 atoms, 12 k-points, spin-polarised, cell with vacuum): 6.3 h on 32 vCPUs (AMD EPYC).", "Together these used 464 vCPU-hours.", "These runs were for 4 cuts of its faces together."]}}